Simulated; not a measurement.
{"material": "amorphous In₃₇Mg₂₇Sn₁₉W₁₇ oxide", "nominal_atomic_percent": {"In": 13.63, "Mg": 9.94, "O": 63.17, "Sn": 7.0, "W": 6.26}, "how_its_cells_were_made": "The learned potential PET-MAD-S 1.6 cooled 6 melts of about 100 atoms (starting temperature 3000 to 3400 K) at 65 to 75 K/ps, with its pressure corrected to DFT's, to 45% of their starting temperature, and then to 300 K in a few ps. VASP, in r²SCAN+rVV10 without spin, then relaxed each glass's atoms and volume at 0 K. Springs kept the hot anions from pairing. So fast a quench leaves more disorder than a real glass has, and the composition may really crystallise or unmix.", "cells": 6, "density": {"method": "The volume that VASP's r²SCAN+rVV10 gave after the learned potential's quench.", "known_error": "It was 4% from the measured density (root mean square) in 45 oxide glasses and dense films.", "g_per_cm3": 6.28}, "thermal_conductivity": {"method": "Calculated by the harmonic theory of Allen and Feldman, in r²SCAN+rVV10 without spin, by our plane-wave PAW DFT code. That relaxed each cell's atoms again at its volume, to 0.003 eV/Å, and found its force constants by perturbation theory, at 500 eV and Γ. They were interpolated to 4×4×4 wavevectors, with the long-ranged forces of the Born charges. A mode's diffusivity sums its couplings to the others by the heat flux, and we gave that sum's delta function a Gaussian's standard deviation of 1.1 meV, which is four spacings of the lower half of the modes. The modes have Bose–Einstein statistics, and the structure is frozen at every temperature. Anharmonicity, the long free paths of sound waves, any electrons' heat and a film's interfaces are left out.", "known_error": "It usually reads low, and it failed its check on films. For about 55 bulk oxide glasses at room temperature, it gave a median 0.8 of the measured value, and 0.65 to 1.1 for eight in ten. About a quarter of those were measured as diffusivities, which we multiplied by our own heat capacities. For 19 oxide and nitride films the median was 0.8 too, but that range was 0.5 to 1.6, and it predicted the changes between one laboratory's films no better than assuming none. In–Zn and In–Ga–Zn oxides read 0.45 to 0.75, and no oxide of Hf or Zr could be checked. Other temperatures are nearly unchecked, and the cold values can be much lower still, as Si₃N₄'s was at 100 K.", "numerical_tests": "In tests on three to fourteen oxide cells each, other k-points, a higher cutoff or HSE06 moved the value at 300 K by under 2%. Twice the atoms moved Al₂O₃'s by 2%, and SiO₂'s by −1 ± 8%. VASP's force constants, with our own sum, agreed within 3% in two cells.", "at_300_k_w_per_m_k": 0.731, "its_standard_error_over_the_cells": 0.01, "by_cell_at_300_k_w_per_m_k": {"1": 0.712, "2": 0.722, "3": 0.689, "4": 0.775, "5": 0.726, "6": 0.76}, "thermal_diffusivity_at_300_k_mm2_per_s": 0.296, "by_temperature_w_per_m_k": {"100 K": 0.387, "150 K": 0.523, "200 K": 0.618, "250 K": 0.684, "300 K": 0.731, "400 K": 0.788, "500 K": 0.819, "600 K": 0.838}}, "minimum_thermal_conductivity": {"method": "Cahill and Pohl's formula, for comparison, with the speeds of sound from Voigt's averages of VASP's r²SCAN+rVV10 elastic constants. For those a learned potential proposed how the ions follow a strain.", "known_error": "For about 75 oxides and nitrides, the value at 300 K was a median 1.0 times the measured one, and 0.7 to 1.6 for eight in ten. Such cells' Young's moduli average about a fifth under the measured ones, so the speeds are probably a tenth low.", "longitudinal_and_transverse_speeds_km_per_s": [4.72, 2.46], "at_300_k_w_per_m_k": 0.89, "at_high_temperature_w_per_m_k": 0.99}, "thermodynamics": {"method": "Our harmonic sums over the same r²SCAN+rVV10 modes of our DFT code, at constant volume.", "known_error": "They weren't checked against measurements. They leave out anharmonicity, expansion, the glass transition and the configurational entropy.", "heat_capacity_j_per_g_k": {"100 K": 0.166, "150 K": 0.248, "200 K": 0.312, "250 K": 0.359, "300 K": 0.393, "400 K": 0.438, "500 K": 0.463, "600 K": 0.479}, "vibrational_entropy_at_300_k_j_per_k_and_mole_of_atoms": 20.3, "zero_point_energy_mev_per_atom": 68.1}, "vibrations": {"method": "Our sums over the same harmonic r²SCAN+rVV10 modes and Allen–Feldman diffusivities of our DFT code, with the cells pooled. A participation ratio is 1 where all atoms share a mode's energy equally.", "known_error": "They weren't checked against measurements. In four cells of various glasses, VASP's wavenumbers agreed within about 5 cm⁻¹ (root mean square). So small a cell describes the lowest band poorly, and overstates a localised mode's participation ratio.", "columns": ["per cent of the modes", "their mean diffusivity in mm²/s", "per cent of the conductivity at 300 K", "their mean participation ratio at Γ", "per cent of the infrared intensity at Γ, by the Born charges of every cell"], "by_wavenumber_per_cm": {"0 to 100": [10.0, 0.513, 22.8, 0.22, 1.5], "100 to 200": [18.5, 0.344, 27.2, 0.32, 5.9], "200 to 300": [16.3, 0.277, 18.0, 0.38, 13.0], "300 to 400": [15.0, 0.248, 13.2, 0.34, 17.1], "400 to 500": [12.9, 0.22, 8.7, 0.27, 19.6], "500 to 600": [10.5, 0.2, 5.4, 0.2, 15.9], "600 to 700": [7.6, 0.177, 2.9, 0.15, 10.7], "700 to 800": [5.1, 0.169, 1.5, 0.11, 9.9], "800 to 900": [2.6, 0.102, 0.4, 0.06, 4.7], "900 to 1000": [1.5, 0.013, 0.0, 0.03, 1.4], "1000 to 1100": [0.1, 0.005, 0.0, 0.01, 0.1]}}, "dielectric_response": {"method": "Perturbation theory in r²SCAN+rVV10 by our DFT code, on a shifted 2×2×2 mesh, with the ions' part from the harmonic modes at Γ. One soft mode can dominate that part in a cell, so these are medians over every cell.", "known_error": "These weren't themselves checked against measurements. In 356 oxide cells both constants were a median 2% above those of a method in VASP, whose static constant erred by about 25% against measured oxides. That one was 1.6 to 1.8 times too high for five of nine films with much La or Zr, and only 0.4 to 0.6 of the four highest measured constants, those of Nb₂O₅, SrTa₂O₆, LaLuO₃ and a bismuth borate.", "electronic_dielectric_constant": 4.05, "static_dielectric_constant": 18.1, "mean_born_charges_e": {"In": 3.34, "Mg": 2.21, "O": -2.05, "Sn": 4.04, "W": 5.48}}, "run_times": ["r²SCAN+rVV10 relaxation, perturbation theory with a field and Allen–Feldman sums in our DFT code, 6 runs (99 to 104 atoms): 552 to 709 s each on 16 vCPUs (AMD EPYC)."]}